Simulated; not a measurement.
{"formula": "NaCeP2Se6", "space_group": "P2_1/c", "property": "the band gap in the modified Becke–Johnson potential, a semilocal stand-in for a hybrid", "method": {"name": "the mBJ potential, starting from the crystal as relaxed in r²SCAN+rVV10", "program": "VASP 6.6.1", "in_general": "Tran and Blaha's potential (2009) is made for gaps. It is self-consistent on the ground state's structure and magnetic order, without spin–orbit coupling. In our tests against measured gaps, it erred by 0.2 eV without bias for 29 common s–p semiconductors, where r²SCAN was 0.55 too low. mBJ averaged 0.7 too low for wide-gap insulators, 0.4 for empty d shells and 1.3 for copper(I). Open d shells can be far off. VASP gives the potential and its levels, and our own scripts find the band edges."}, "values": {"band_gap_in_mBJ_in_eV": null, "excess_of_the_least_direct_gap_over_the_band_gap_in_mBJ_in_eV": null}, "structure": {"cell": {"a": 12.112, "b": 7.681, "c": 11.686, "beta": 111.77}, "sites": [["Na", "4e", 0.1426, 0.1097, 0.3767], ["Ce", "4e", 0.3422, 0.6075, 0.5877], ["P", "4e", 0.1918, 0.6125, 0.2465], ["P", "4e", 0.3187, 0.0996, 0.7479], ["Se", "4e", 0.0833, 0.5015, 0.3392], ["Se", "4e", 0.1123, 0.7, 0.0557], ["Se", "4e", 0.2042, 0.2065, 0.1257], ["Se", "4e", 0.3079, 0.6785, 0.8525], ["Se", "4e", 0.4054, 0.1957, 0.9374], ["Se", "4e", 0.4488, 0.5261, 0.183]], "relaxed_in": "r²SCAN+rVV10", "starting_structure": "a measured one from the Crystallography Open Database"}, "notes_on_the_results": {"notes": ["Band gap in mBJ, by VASP, on the structure and in the magnetic order that r²SCAN+rVV10 gave: not settled, since the electrons did not reach self-consistency. VASP's last run ended with a residual of 0.0432 in the density, where under 0.02 is needed."]}, "run_times": {"this_calculation": ["VASP, mBJ ground state and band-edge search, including its r²SCAN start, with its SCF unconverged (40 atoms, 24 k-points, spin-polarised): 1.9 h on 60 vCPUs (Intel Xeon)."]}}